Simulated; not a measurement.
{"formula": "Cu2Ga2TeSe3", "space_group": "C2", "property": "orbital make-up of the electronic states", "method": {"name": "r²SCAN, with Löwdin's projections of the states", "program": "our DFT code", "known_error": "In our tests on 61 crystals, our DFT code and VASP agreed within 0.05 eV on a centre and 1 point on a share nine times in ten, but another choice of orbitals often changes a share by 10 to 60% of itself, and typically moves a centre by 0.1 eV, or by 0.3 for an early metal's d and 0.7 for a metal's p."}, "notes": ["Our DFT code projects the states on free atoms' orbitals, made orthogonal by Löwdin's method, and our own script averages over energy, so counts and shares are approximate.", "A shell's centre is the mean energy of the middle 80% of its filled states, over all its element's atoms, and its marks are the means around their 10% and 90% points. Its count includes its share of the bonds, so a formally empty shell has one too.", "Energies are from the valence-band top, and states are counted down to −12 eV, or −17 for Ga 4s, Ga 4p, Te 5s, Te 5p and Se 4p. A shell may have gaps between its marks, so its centre is a mean and needn't be a level. Weight in a distant band can pull a mark far out, and the centre too.", "The shares of the highest filled and the lowest empty state are means over any states that are degenerate with them. Those within 0.3 eV can differ, since a flatter band nearby can outweigh that state.", "The rest of the states lies in shells that aren't named, such as most elements' outer s, or in no orbital, as between the atoms. At the lowest empty state it is so large that the named shells are a poor description. Most metals' empty p shells aren't projected on, so their neighbours' counts and shares take in part of that weight.", "These states are calculated without spin–orbit coupling, which would split Se 4p and Te 5p.", "The remaining notes are on the crystal's structure and ground state.", "r²SCAN puts Cu's and Ag's filled d levels too high, so such a compound's gap is typically 0.6 to 1.1 eV too narrow, and can close."], "caution": "Some of these results are doubtful; see the notes after them.", "values": {"filled_shells": {"Cu 3d": {"electrons_per_atom": 9.8, "centre_eV": -1.99, "lower_mark_eV": -3.6, "upper_mark_eV": -0.9}, "Ga 4s": {"electrons_per_atom": 1.1, "centre_eV": -7.7, "lower_mark_eV": -13.8, "upper_mark_eV": -3.8}, "Ga 4p": {"electrons_per_atom": 1.7, "centre_eV": null, "lower_mark_eV": null, "upper_mark_eV": -1.9}, "Te 5s": {"electrons_per_atom": 1.7, "centre_eV": -11.77, "lower_mark_eV": -12.2, "upper_mark_eV": -7.4}, "Te 5p": {"electrons_per_atom": 4.4, "centre_eV": -3.27, "lower_mark_eV": -6.1, "upper_mark_eV": -0.7}, "Se 4p": {"electrons_per_atom": 4.6, "centre_eV": -3.9, "lower_mark_eV": -6.4, "upper_mark_eV": -1.1}}, "shares_within_0.3_eV_of_the_valence_band_top_percent": {"Cu 3d": 41, "Se 4p": 37, "Te 5p": 17, "Ga 4p": 2, "the rest": 3}, "shares_within_0.3_eV_of_the_conduction_band_bottom_percent": {"Ga 4s": 28, "Se 4p": 17, "Te 5p": 6, "Te 5s": 4, "Cu 3d": 3, "Ga 4p": 3, "the rest": 39}, "shares_of_the_highest_filled_state_percent": {"Se 4p": 44, "Cu 3d": 40, "Te 5p": 14, "the rest": 2}, "shares_of_the_lowest_empty_state_percent": {"Ga 4s": 32, "Se 4p": 10, "Te 5s": 5, "Te 5p": 4, "Ga 4p": 3, "Cu 3d": 1, "the rest": 46}}, "structure": {"cell": {"a": 12.648, "b": 5.708, "c": 5.725, "beta": 116.41}, "sites": [["Cu", "4c", 0.1316, 0, 0.8688], ["Ga", "4c", 0.1282, 0.5232, 0.388], ["Te", "2a", 0, 0.2506, 0], ["Se", "2b", 0, 0.7701, 0.5], ["Se", "4c", 0.2498, 0.2641, 0.7513]], "relaxed_in": "r²SCAN", "starting_structure": "a calculated one from the Open Quantum Materials Database"}, "ground_state": {"method": "r²SCAN", "program": "our DFT code", "energy_above_hull_meV_per_atom": 14, "magnetic_order": "none"}, "notes_on_the_results": {"notes": ["Part of Ga 4p lies far down, among the s bands, which pull its lower mark down to −13.9 eV, and can pull its centre too, which comes out at −6.08 eV, so neither is given as a value.", "At the conduction-band bottom the band is so light that few k-points lie near it, so the shares within 0.3 eV of it may be off by 10 points."]}, "run_times": {"this_property": ["Our DFT code, r²SCAN single point with density of states (8 atoms, 6×6×6 k-mesh, 11×11×11 k-mesh for the density of states): 40 s on 16 vCPUs (AMD EPYC)."]}}